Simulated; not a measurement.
{"formula": "InAlW2O8", "space_group": "P-3m1", "property": "band gap", "method": {"name": "HSE06, without phonons or spin–orbit coupling, but for the values that name the coupling", "program": "dft"}, "structure": {"cell": {"a": 5.589, "c": 7.242}, "sites": [["In", "1a", 0, 0, 0], ["Al", "1b", 0, 0, 0.5], ["W", "2d", "1/3", "2/3", 0.2703], ["O", "2d", "1/3", "2/3", 0.0298], ["O", "6i", 0.1578, 0.8422, 0.3471]], "relaxed_in": "r²SCAN+U (U = 3 eV on W)", "starting_structure": "a calculated one from the Open Quantum Materials Database"}, "values": {"band_gap_eV": 4.87, "gap_type": "indirect", "valence_top_at": "H", "conduction_bottom_at": "A", "least_direct_gap_eV": 4.92, "least_direct_gap_at": "L", "band_gap_with_spin_orbit_eV": 4.82}, "ground_state": {"method": "r²SCAN+U", "program": "dft", "energy_above_hull_meV_per_atom": 119, "band_gap_eV": 4.22, "band_gap_with_spin_orbit_eV": 4.15, "magnetic_order": "none"}, "notes_on_the_results": {"notes": ["The gap with spin–orbit coupling is HSE06's, less the 0.05 eV that the coupling takes from the gap in r²SCAN on this structure."], "on_the_method": {"known_error": "In our tests on 35 oxides of early transition metals to which it gave over 4 eV, HSE06's gap was always wider than the measured one, mostly an edge of absorption, by 1.0 eV on average."}}, "run_times": {"this_property": ["HSE06 single point with band energies (12 atoms, 36 k-points, bands at 3 k-points): 15 s on 16 vCPUs (AMD EPYC).", "r²SCAN single point, 2 runs (12 atoms): 7 s (4×4×4 k-mesh) and 11 s (240 k-points) on 4 vCPUs (AMD EPYC).", "r²SCAN single point with band energies, 3 runs (12 atoms, 4×4×4 k-mesh): from 7 s (bands at 14 k-points) to 11 s (bands at 40 k-points) on 4 vCPUs (AMD EPYC), summing to 26 s.", "r²SCAN+SOC single point with band energies (12 atoms, 4×4×4 k-mesh, with a search for the band edges over many further k-points): 8 s on 16 vCPUs (AMD EPYC).", "Together these used 9.1 vCPU-minutes.", "Of these, the runs added for a hybrid functional (methods run: HSE06) used 4.0 vCPU-minutes.", "Of these, the runs added for a study of the band edges with spin–orbit coupling (methods run: r²SCAN, r²SCAN+SOC) used 5.1 vCPU-minutes.", "A calculation may also rest on runs that weren't added for it."]}}